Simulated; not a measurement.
{"formula": "MnP2O7", "space_group": "P2_1/c", "property": "band gap and magnetic moments under pressure", "method": {"name": "r²SCAN+U (U = 1.7 eV on Mn), from cells of slightly less and more volume with the shape and atoms relaxed, at 0 K", "program": "dft", "known_error": "In our tests of r²SCAN on nine mostly stiff crystals without moments, the gap's dE/d ln V was on average 1.0 eV from the measured one and its dE/dP 7 meV per GPa, though a soft crystal's error per GPa can be many times that, and those tests say nothing of a magnet's slopes."}, "notes": ["The remaining notes are on the crystal's structure and ground state.", "In our tests on oxides, the gap in r²SCAN with a U missed measured ones by 0.5 eV on average, and was about as often too wide as too narrow.", "r²SCAN+U can choose the wrong magnetic order, or give one to a crystal that really has none."], "caution": "Some of these results are doubtful; see the notes after them.", "values": {"gap_slope_with_pressure_meV_per_GPa": 71.1, "gap_slope_with_log_volume_eV": -5.9, "least_direct_gap_slope_with_log_volume_eV": null, "log_moment_slope_with_log_volume": 0.27, "hydrostatic_bulk_modulus_GPa": 83.0}, "structure": {"cell": {"a": 7.035, "b": 7.678, "c": 9.307, "beta": 113.28}, "sites": [["Mn", "2a", 0, 0, 0], ["Mn", "2d", 0.5, 0, 0.5], ["P", "4e", 0.0674, 0.1751, 0.3188], ["P", "4e", 0.3454, 0.746, 0.2074], ["O", "4e", 0.0619, 0.1782, 0.1536], ["O", "4e", 0.11, 0.1408, 0.8852], ["O", "4e", 0.1559, 0.6215, 0.1898], ["O", "4e", 0.21, 0.0362, 0.4233], ["O", "4e", 0.2629, 0.599, 0.5992], ["O", "4e", 0.4546, 0.7046, 0.8787], ["O", "4e", 0.4935, 0.6355, 0.1647]], "relaxed_in": "r²SCAN+U (U = 1.7 eV on Mn)", "starting_structure": "a calculated one from the Materials Project"}, "ground_state": {"method": "r²SCAN+U", "program": "dft", "energy_above_hull_meV_per_atom": 0, "band_gap_eV": 1.79, "magnetic_order": "ferrimagnetic"}, "notes_on_the_results": {"notes": ["With 2% less and more volume (steps of 0.02 in ln V), and the shape and atoms relaxed, in the same magnetic order, the pressure changes by +1.72 and −1.61 GPa, which is a bulk modulus of 83.0 GPa. Each 1% of volume changes a by 0.36%, b by 0.49% and c by 0.05%, and the angles too.", "The r²SCAN+U gap changes by +117 meV when squeezed and by −119 meV when stretched, so dE/d ln V is −5.90 eV and dE/dP is 71.1 meV per GPa.", "The least direct gap changes by +116 meV when squeezed and by −147 meV when stretched. Those make no single slope. The squeezed side alone gives a dE/d ln V of −5.81 eV and the stretched side −7.37, and neither counts as a result.", "The integral of the spin density's size, which is 0.34 μB per atom, changes by −0.51% when squeezed and by +0.57% when stretched, so d ln m/d ln V is 0.27.", "The remaining notes are on the crystal's structure and ground state.", "Its opposed Mn moments are equal, as in an antiferromagnet, and it counts as ferrimagnetic only because no symmetry relates their sites.", "In rougher runs, whose k-points may differ, another magnetic order lies only 0.8 meV per Mn above the one that is given, and has a gap in r²SCAN+U that is about 0.4 eV wider."]}, "run_times": {"this_property": ["r²SCAN+U relaxation in a fixed cell, 7 runs (40 atoms, 90 k-points, spin-polarised): from 38 s (4 steps) to 3.0 min (5 steps) on 16 vCPUs, summing to 9.5 min.", "r²SCAN+U single point with band energies, 3 runs (40 atoms, 90 k-points, spin-polarised): from 82 s (bands at 39 k-points) to 1.7 min (bands at 35 k-points) on 16 vCPUs (Intel Xeon), summing to 4.7 min.", "Together these used 3.8 vCPU-hours."]}}